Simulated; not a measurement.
{"kind": "a ferroelectric domain wall in a random alloy", "material": "Al₀.₅₀₀Sc₀.₅₀₀N", "phase": "wurtzite (P6₃mc), whose non-polar parent has flat hexagonal layers. That phase is assumed, and needn't be the stable one, nor switch in practice", "condition": "on its own relaxed lattice", "wall": "180° wall on (21-30), an IDB* with a kink every 2½ cells, whose step moves those kinks", "method": "Plane-wave PAW DFT at 0 K, with no applied field and no zero-point energy, in the DFT code, whose builds are named with the runs below. The main method is r²SCAN+rVV10, on whose forces the structures were relaxed. The periodic cell has 216 sites and two walls, and is 30 Å long. It holds one random arrangement (number 2), with the guests spread evenly over the planes, and its lattice is the single domain's, relaxed in the host's shape. The wall's energy is the mean of four walls, from two cells in which the domains have changed places, so that the alloy's local preference for either domain cancels. One wall was then put at four places, 1.1 Å apart, which climbing elastic bands join. The learned potential PET-MAD proposed starts and steps. It relaxed 6 shaken copies of each single domain, 11 of each place of the wall and several starting paths for each band, and DFT tried the lowest. A copy of a single domain in which a row had reversed wasn't counted, though in a rich alloy one can be lower. The values in r²SCAN, PBEsol, LDA and HSE06 are single points on the main method's structures, stretched as each one's lattice of the pure host is, which tend to agree better than separate relaxations would. In a rich alloy the pure host's stretch leaves the other methods under stress. The DFT code's energies are on a shifted 2×2×1 k-mesh, at a cutoff of 540 eV (510 in HSE06). Its search for lower electronic states was on for each of those points, which were closed shells, without spin. Each step reverses only two columns, so its barrier goes by the few cations in those, and no mean is given.", "numerical_checks": "One arrangement in a small cell is only a sample. Along one series of AlScN the wall's energy strayed from a smooth trend by up to about 20%. Barriers hold only for the cell that is named, since in AlN eight lone defects' effects on one changed by 100% of their mean size, on average, in a cell of twice the area.", "series": ["The 180° wall on (21-30), an IDB* with a kink every 2½ cells, whose step moves those kinks, in AlN alloyed with Sc, in arrangement 2, changing the share of its Al that is replaced", "The 180° wall on (21-30), an IDB* with a kink every 2½ cells, whose step moves those kinks, in AlN with about 50% of its Al replaced, in arrangement 2, changing the guests"], "lab_check": "No measured barrier or binding energy was found, nor any directly measured wall energy, so those are unchecked. The main method met five of six marks on walls' structure and gap, which were set beforehand. At GaN's (10-10) wall one domain's Ga layers lie 7.5 pm along c from the other's N layers, against a measured 8 ± 1 (7% less), and the wall expands by 4.7 pm, against 0 ± 4, which is the miss (1.7% of the planes' spacing; Labat et al., doi:10.1021/acsnano.5b03857). That plane is lower than (11-20), as is seen. The gap there is unchanged within 0.4%, where luminescence suggests a fall of 0.55% (arXiv:1607.04036). That met its mark only barely, so small changes of a gap shouldn't be trusted. In GaN with 31% Sc, the steps between facing columns are 2% larger for the metals, and 15% smaller for N, than those imaged in a film that its authors modelled at that share (arXiv:2312.08645).", "wall_energy_mJ_per_m2": {"r²SCAN+rVV10": 125, "r²SCAN": 120, "PBEsol": 122, "LDA": 129, "HSE06": 115}, "agreement": "The methods agree on the sign of the wall's energy, and span 11% of the largest value.", "frame": "The wall lies in the xy plane, with the domain A above it and B below, and a step moves it upwards, so that B grows. From the non-polar parent, A's cations are shifted against its anions towards +x, and B's towards −x, and at a 90° wall both towards +z as well. A row is a line of atoms along x.", "steps": [{"band": 1, "cations_in_the_rows_that_reverse": {"Sc": 2, "Al": 2}, "barrier_upwards_and_downwards_eV": {"r²SCAN+rVV10": [0.261, 0.218], "r²SCAN": [0.261, 0.216], "PBEsol": [0.231, 0.193], "LDA": [0.242, 0.207], "HSE06": [0.248, 0.211]}}, {"band": 2, "cations_in_the_rows_that_reverse": {"Sc": 2, "Al": 2}, "barrier_upwards_and_downwards_eV": {"r²SCAN+rVV10": [0.582, 0.503], "r²SCAN": [0.597, 0.516], "PBEsol": [0.501, 0.446], "LDA": [0.516, 0.46], "HSE06": [0.58, 0.501]}}, {"band": 3, "cations_in_the_rows_that_reverse": {"Al": 2, "Sc": 2}, "barrier_upwards_and_downwards_eV": {"r²SCAN+rVV10": [0.282, 0.214], "r²SCAN": [0.278, 0.218], "PBEsol": [0.234, 0.188], "LDA": [0.248, 0.195], "HSE06": [0.275, 0.209]}}], "in_r²SCAN+rVV10": {"lattice_Å": {"a": 3.368, "c": 4.891}, "shift_between_the_domains_as_a_share_of_the_pure_host's": 0.726, "wall's_area_in_the_cell_Å2": 87.2, "pure_host's_wall_energy_mJ_per_m2": 292, "bonds_and_charges": {"about": "An ion's neighbours are the counter-ions within 1.27 times the mean of its three shortest bonds.", "in_a_single_domain": {"Sc": {"ions_by_number_of_neighbours": {"4": 41, "5": 13}, "shortest_mean_longest_bond_Å": [2.0, 2.112, 2.653], "least_and_most_Bader_charge": [1.87, 1.91]}, "N": {"least_and_most_Bader_charge": [-2.48, -1.8]}, "Al": {"ions_by_number_of_neighbours": {"4": 54}, "shortest_mean_longest_bond_Å": [1.85, 1.923, 2.067], "least_and_most_Bader_charge": [2.47, 2.5]}}, "within_2.9_Å_of_the_walls": {"Sc": {"ions_by_number_of_neighbours": {"4": 14, "5": 10}, "shortest_mean_longest_bond_Å": [1.997, 2.13, 2.594], "least_and_most_Bader_charge": [1.87, 1.92]}, "N": {"least_and_most_Bader_charge": [-2.47, -1.8]}, "Al": {"ions_by_number_of_neighbours": {"4": 24}, "shortest_mean_longest_bond_Å": [1.83, 1.93, 2.093], "least_and_most_Bader_charge": [2.47, 2.5]}}}}, "gap_on_the_k-mesh,_which_misses_Γ,_in_a_single_domain_and_with_the_walls_eV": {"r²SCAN+rVV10": [3.52, 3.42], "HSE06": [4.41, 4.29]}, "structure_in_r²SCAN+rVV10": {"about": "The atoms within 2.9 Å of the plane where the domains were joined, in Å.", "cell": [[9.782, 0.0, 0.0], [0.0, 8.911, 0.0], [0.056, 3.372, 29.855]], "atoms": ["Al 2.032 4.388 -2.728", "N 0.153 4.497 -2.716", "Al 6.988 4.473 -2.464", "N 5.107 4.495 -2.435", "Al -0.450 8.214 -1.740", "N 2.725 8.230 -1.893", "Sc 4.787 8.197 -1.850", "N 7.332 8.227 -1.728", "Sc 2.228 1.236 -1.475", "N 0.097 1.095 -1.494", "Al 6.996 1.282 -1.461", "N 5.035 1.258 -1.435", "Sc -0.125 5.169 -0.768", "N 2.415 4.895 -0.896", "Al 4.414 5.015 -0.820", "N 7.489 5.090 -0.744", "Sc 2.321 6.979 -0.364", "N 0.177 7.173 -0.294", "Al 6.887 6.823 -0.323", "N 4.881 6.761 -0.354", "Sc 0.024 1.789 0.487", "N 2.263 1.861 0.561", "Sc 4.989 1.957 0.451", "N 7.236 1.981 0.329", "Al 2.574 3.733 0.676", "N -0.246 3.804 0.784", "Al 7.627 3.849 0.700", "N 4.483 3.882 0.615", "Al 0.306 7.651 1.524", "N 2.301 7.762 1.583", "Sc 4.850 7.552 1.581", "N 7.009 7.407 1.473", "Al 2.702 0.650 1.982", "N -0.298 0.429 2.070", "Sc 7.401 0.484 1.890", "N 4.649 0.660 2.031", "Al 0.254 4.397 2.466", "N 2.163 4.394 2.379", "Sc 5.019 4.463 2.490", "N 7.134 4.517 2.429", "N -0.145 6.270 2.816", "Al 7.669 6.301 2.846"]}, "run_times": ["r²SCAN+rVV10 relaxation of the unit cell, with starts or steps proposed by the learned potential PET-MAD, and its Berry phases (4 atoms): 26 s on 8 vCPUs (AMD EPYC).", "r²SCAN+rVV10 relaxations and elastic bands of a clean wall in the DFT code, with starts or steps proposed by the learned potential PET-MAD (108 atoms): 710 s on 8 vCPUs (AMD EPYC).", "r²SCAN+rVV10 single points, with a search for lower electronic states (108 atoms): 142 s on 8 vCPUs (AMD EPYC).", "r²SCAN+rVV10 relaxations of the alloy's two single domains, in the DFT code, with starts or steps proposed by the learned potential PET-MAD (216 atoms): 724 s on 16 vCPUs (AMD EPYC).", "r²SCAN+rVV10 relaxations of the alloy with the wall at one place, in the DFT code, with starts or steps proposed by the learned potential PET-MAD, 5 runs (216 atoms): 263 to 576 s each on 16 vCPUs (AMD EPYC, Intel Xeon).", "r²SCAN+rVV10 elastic bands of one step of the wall, in the DFT code, with starts or steps proposed by the learned potential PET-MAD, 3 runs (216 atoms): 750 to 2,168 s each on 16 vCPUs (AMD EPYC, Intel Xeon).", "r²SCAN+rVV10 single points, with a search for lower electronic states (216 atoms): 2,133 s on 16 vCPUs (AMD EPYC).", "r²SCAN relaxation of the unit cell, with starts or steps proposed by the learned potential PET-MAD, and its Berry phases (4 atoms): 22 s on 8 vCPUs (AMD EPYC).", "r²SCAN single points, with a search for lower electronic states (216 atoms): 2,005 s on 16 vCPUs (AMD EPYC).", "PBEsol relaxation of the unit cell, with starts or steps proposed by the learned potential PET-MAD, and its Berry phases (4 atoms): 20 s on 8 vCPUs (AMD EPYC).", "PBEsol single points, with a search for lower electronic states (216 atoms): 563 s on 16 vCPUs (AMD EPYC).", "LDA relaxation of the unit cell, with starts or steps proposed by the learned potential PET-MAD, and its Berry phases (4 atoms): 17 s on 8 vCPUs (AMD EPYC).", "LDA single points, with a search for lower electronic states (216 atoms): 434 s on 16 vCPUs (AMD EPYC).", "HSE06 relaxation of the unit cell, with starts or steps proposed by the learned potential PET-MAD (4 atoms): 19 s on 8 vCPUs (AMD EPYC).", "HSE06 single points, with a search for lower electronic states (216 atoms): 170 s on one H200."]}